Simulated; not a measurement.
{"formula": "C11H11BrN2O2", "space_group": "P2_1", "property": "effective masses", "method": {"name": "r²SCAN+rVV10 without spin–orbit coupling or phonons, as the bare bands' conductivity masses, averaged over each edge's carriers at 300 K", "program": "The DFT code and BoltzTraP2 26.3.1", "known_error": "We have no test on crystals of molecules or on bands as narrow as its electrons', whose masses depend strongly on the functional, and whose real carriers often hop as small polarons."}, "notes": ["A carrier's mass is the harmonic mean over directions.", "The distance to the next band is the least at one k-point, among the states within 0.1 eV of the edge.", "Values are capped at 50 mₑ. A heavier mass is only rough, and the interpolation's noise can make it far too light.", "Coordinates of k are in the reciprocal axes of the conventional cell."], "caution": "The crystal's structure or ground state is in some doubt; see the notes after the results.", "values": {"electron_mass_mₑ": 6.3, "electron_masses_by_direction_mₑ": {"at 2° from a": 2.7, "at 2° from the normal to the ab plane": 12, "along b": "over 50"}, "electron_density_of_states_mass_mₑ": 7.6, "effective_density_of_conduction_states_at_300_K_per_cm3": 5.3e+20, "conduction_bottom_at": "zone-boundary point k = (0.5, 0, 0)", "distance_to_the_next_conduction_band_eV": 0.0, "hole_mass_mₑ": 2.8, "hole_masses_by_direction_mₑ": {"at 2° from a": 1.2, "along b": 6.9, "at 2° from the normal to the ab plane": 16}, "hole_density_of_states_mass_mₑ": 3.5, "effective_density_of_valence_states_at_300_K_per_cm3": 1.6e+20, "valence_top_at": "zone-boundary point k = (0.5, 0, 0)", "distance_to_the_next_valence_band_eV": 0.0}, "structure": {"cell": {"a": 5.089, "b": 16.326, "c": 6.547, "beta": 108.14}, "sites": [["C", "2a", 0.0404, 0, 0.3394], ["C", "2a", 0.1236, 0.914, 0.4051], ["C", "2a", 0.1017, 0.0436, 0.1817], ["C", "2a", 0.1258, 0.5529, 0.5762], ["C", "2a", 0.1208, 0.3542, 0.6524], ["C", "2a", 0.1557, 0.6285, 0.6916], ["C", "2a", 0.2496, 0.5441, 0.4163], ["C", "2a", 0.3082, 0.6939, 0.6502], ["C", "2a", 0.3017, 0.3574, 0.8827], ["C", "2a", 0.4004, 0.61, 0.3775], ["C", "2a", 0.4301, 0.6844, 0.4906], ["H", "2a", 0.0215, 0.1655, 0.0699], ["H", "2a", 0.0471, 0.2918, 0.6104], ["H", "2a", 0.2282, 0.911, 0.5789], ["H", "2a", 0.2243, 0.0272, 0.0799], ["H", "2a", 0.2731, 0.894, 0.3264], ["H", "2a", 0.2567, 0.3691, 0.5562], ["H", "2a", 0.2325, 0.4884, 0.3233], ["H", "2a", 0.335, 0.7502, 0.7418], ["H", "2a", 0.3853, 0.4179, 0.9341], ["H", "2a", 0.4637, 0.3113, 0.9179], ["H", "2a", 0.4449, 0.2326, 0.5448], ["O", "2a", 0.341, 0.1593, 0.8301], ["O", "2a", 0.4532, 0.0308, 0.8558], ["N", "2a", 0.016, 0.6204, 0.8369], ["N", "2a", 0.4569, 0.0997, 0.7794], ["Br", "2a", 0.0909, 0.3315, 0.0842]], "relaxed_in": "r²SCAN+rVV10", "starting_structure": "a measured one from the Crystallography Open Database"}, "ground_state": {"method": "r²SCAN+rVV10", "program": "dft", "energy_above_hull_meV_per_atom": 329, "magnetic_order": "none"}, "notes_on_the_results": {"notes": ["Electrons, whose edge lies at the zone-boundary point k = (0.5, 0, 0): 2.71 mₑ at 2° from a, 11.8 at 2° from the normal to the ab plane and 51 along b, with a harmonic mean of 6.34. Their density-of-states mass, with all bands and valleys, is 7.63 mₑ. At the edge's own wavevector, the next band lies 0.02 eV higher. Among the states within 0.1 eV of the edge, that vertical distance falls to zero.", "The remaining notes are on the crystal's structure and ground state.", "Its volume ends 7% smaller than in the measured structure from which it began. The calculation leaves out thermal and zero-point expansion.", "In our tests on crystals of molecules, so narrow a gap in r²SCAN+rVV10 was typically 25 to 40% narrower than HSE06's, which may itself be too narrow."]}, "run_times": {"this_property": ["r²SCAN+rVV10 single point with band energies, 5 runs (54 atoms, 20 k-points): from 27 s (bands at 44 k-points) to 1.9 min (bands at 178 k-points) on 16 vCPUs (Intel Xeon), summing to 6.4 min.", "BoltzTraP2, band interpolation and Boltzmann transport (54 atoms, 4 bands, 289 irreducible k-points): 4 s on 4 vCPUs (AMD EPYC).", "Together these used 1.7 vCPU-hours."]}}